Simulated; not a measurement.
{"series": "Guests put into the same voids of amorphous Ta₂N, in which only the guest changes", "guest": "Be", "host": "amorphous Ta₂N", "what": "One extra Be atom, put in turn into each cell's roomiest void and the roomiest that lies 4.5 Å or more from that, and the lowest way that was found out of the place in which it comes to rest. That can be the site of a host atom, which it has pushed away. These are single hops, often uphill or with neighbours moving too, and not a path across the film.", "method": "Plane-wave PAW DFT in our DFT code, in neutral cells at the host's own lattice, with a Gaussian smearing of 0.1 eV and no vibrational terms. r²SCAN relaxed the atoms to about 0.025 eV/Å, and ran climbing-image elastic bands to 0.06, at the one k-point (¼, ¼, ¼) and without the program's default test that a top has only one unstable direction. Its energies are single points with a search for lower electronic states, on a shifted 2×2×2 mesh, with a smooth cutoff centred on 510 eV, and are extrapolated to no smearing. PBEsol and RPBE have the same structures, scaled to the host's volume in that functional, with no relaxation or search of their own, so a very low barrier can come out negative. They start from r²SCAN's state, or for a foreign guest from V to Ni afresh, with a moment on it.", "search": "The learned potential PET-MAD-S 1.6 let the guest fall, up to six times, to any lower state that it found within 2 Å or behind a barrier under 0.3 eV. It then pulled it in up to 16 directions until it rested in a well 2 Å or more away, and relaxed up to six of those paths. r²SCAN ran up to four of the lowest. From r²SCAN's start, another learned potential then made bands to up to 32 points around the guest, and r²SCAN ran up to three of the lowest. Where r²SCAN met a lower start, both searches proposed again from there, for up to six rounds in all. r²SCAN's lowest band from the last start that moves the guest 1.8 Å or more is given, with any that ends in a well preferred.", "definitions": "The solution energy is the cell's with the guest, less the host's and that of an atom of the guest's element. Where the host relaxed to a lower state once the guest was taken out, that state is the reference (host_settled_by_eV). The barrier is the path's top over its start, and the top over the element is the sum of those two. Any settling of the glass along the path counts in its top and end. An element's reference is its crystal, relaxed in each functional: hexagonal close-packed Be. A rate is (kT/h) exp(−barrier/kT), with that prefactor assumed, for a guest that is already at the start. It ignores the hop back, and so is no rate of diffusion. Neighbours lie within 0.45 Å of the sum of the two covalent radii. Charges and volumes are Bader's, and are null where the program warned of unstable basins at or beside the guest, and for Be, whose charges proved erratic. Moments are Hirshfeld's, and in a host that is otherwise no magnet a small one on the cell alone may be an artefact. atoms_near lists those within 3.6 Å of the guest, by their x, y and z from it in Å. band is at the one k-point, and gives each image's distance of the guest from its start in Å, and its energy in eV. Of the other bands, an unfinished one was usually stopped as too high, so its top is no saddle, and one to no well ends under 0.05 eV below its top. band's_warnings are the program's own codes. estimated_change_at_a_relaxed_volume_eV comes from the pressures and the bulk modulus, and isn't included in any value.", "lab_check": "This missed its check. It rests on three loose measurements of Cu's activation energy, with a mark of 25% on average. The last probably includes the energy of solution, and our mean top over the element is 58% under it. We found no value that we could use for amorphous Ta–N, Ta–Si–N, Ti–Si–N, W–N or a carbide. In 32 scored cases in metallic glasses the same barrier was on average 53% off, and too low in all. So these single hops' barriers and rates shouldn't be taken for those of long-range diffusion. No solution energy was checked.", "known_errors": "Sites differ, so in nitrides and carbides a case's mean solution energy has a standard error of about 0.24 eV (34% of its typical size), and its mean barrier one of 0.23 eV (18%). In other hosts those are 0.16 eV (26%) and 0.18 eV (16%). A missed path leaves a barrier too high, and a missed site leaves a solution energy too high and usually its barrier too low. A settling of the glass that no run exposed counts as binding, and leaves a solution energy too low. The later rounds of the search lowered the first round's top by over 0.1 eV in 161 of 791 voids. In 5% of hops the motion across the top is chiefly the host's, so the barrier of the guest's own step may differ. In 15 cases, a search twice as hard from another seed moved 90 solution energies by a mean of 0.24 eV (31% of their mean size): 22 down and 14 up by over 0.1 eV, and at worst by 2.0. It moved 88 barriers by a mean of 0.29 eV (22% of their mean size): 22 down and 24 up by over 0.1 eV, and at worst by 2.5. It moved those 15 cases' mean barriers by a mean of 0.16 eV (12% of their mean size). Going from the one k-point to the mesh moved 1309 barriers of voids and vacancies by a mean of 0.05 eV (5% of their mean size), and a 3×3×3 mesh then moved 16 voids' barriers by a mean of 0.02 eV (1% of their mean size). VASP's r²SCAN, on the same structures, differed from 23 barriers by a mean of 0.005 eV (0.5% of their mean size). The test of a top's order left 13 voids' barriers unchanged, 12 of them in metallic glasses. Three more, in trial cells of nitrides, gave no comparison, as the repeat found a lower start. No larger cell was tried.", "the_host": {"cells": "3 periodic cells with no surface, chosen from four or five for a low energy and no strong Bragg peak, though so small a cell can be partly ordered or demixed. Learned potentials quenched them from the melt (NEP89, under 1 GPa, at about 600 K/ps; PET-MAD-S 1.6 at about 3000 K/ps), with springs to keep hot anions from pairing. The learned PET-MAD-S 1.6 annealed each briefly and kept whichever of 460 or more local disturbances, swaps of unlike atoms among them, lowered it, and r²SCAN relaxed it to about zero stress. Such a glass can still settle further, and a deposited film can be more porous, less pure or crystalline.", "atoms_in_a_cell": {"N": 36, "Ta": 72}, "in_r²SCAN_without_spin": {"density_g_cm3": 14.87, "one_cell's_rough_bulk_modulus_GPa": 240, "states_at_the_Fermi_level_per_eV_and_atom": 0.42, "mean_Bader_charges_e": {"N": -1.76, "Ta": 0.88}}}, "over_the_voids": {"solution_energy_eV": {"count": 6, "mean": {"r²SCAN": -0.22, "PBEsol": -0.32, "RPBE": -0.18}, "r²SCAN's_range": [-0.92, 0.35], "r²SCAN's_standard_error": 0.19, "methods'_agreement_beyond_0.05_eV": {"on_each_member's_sign": {"agree": 4, "disagree": 0, "too_close_to_tell": 2}, "on_each_pair's_order": {"agree": 15, "disagree": 0}}}, "barrier_eV": {"count": 6, "mean": {"r²SCAN": 1.1, "PBEsol": 1.07, "RPBE": 0.97}, "r²SCAN's_range": [0.36, 1.82], "r²SCAN's_standard_error": 0.23, "methods'_agreement_beyond_0.05_eV": {"on_each_member's_sign": {"agree": 6, "disagree": 0}, "on_each_pair's_order": {"agree": 13, "disagree": 0, "too_close_to_tell": 2}}}, "top_over_the_element_eV": {"count": 6, "mean": {"r²SCAN": 0.88, "PBEsol": 0.75, "RPBE": 0.79}, "r²SCAN's_range": [0.18, 2.04], "r²SCAN's_standard_error": 0.27, "methods'_agreement_beyond_0.05_eV": {"on_each_member's_sign": {"agree": 6, "disagree": 0}, "on_each_pair's_order": {"agree": 14, "disagree": 0, "too_close_to_tell": 1}}}}, "voids": [{"cell": 1, "solution_energy_eV": {"r²SCAN": 0.06, "PBEsol": -0.02, "RPBE": 0.11}, "barrier_eV": {"r²SCAN": 0.36, "PBEsol": 0.18, "RPBE": 0.26}, "top_over_the_element_eV": {"r²SCAN": 0.42, "PBEsol": 0.16, "RPBE": 0.37}, "end_over_start_eV": {"r²SCAN": 0.12, "PBEsol": -0.01, "RPBE": 0.05}, "log10_of_the_hop's_rate_per_s": {"100 °C": {"r²SCAN": 8.1, "PBEsol": 10.4, "RPBE": 9.4, "spread": 2.3}, "400 °C": {"r²SCAN": 10.5, "PBEsol": 11.8, "RPBE": 11.2, "spread": 1.3}}, "in_r²SCAN": {"start's_distance_from_the_void_Å": 1.7, "at_the_start": {"neighbours": {"N": {"count": 3, "shortest_Å": 1.63, "mean_Å": 1.7}, "Ta": {"count": 6, "shortest_Å": 2.62, "mean_Å": 2.69}}, "charge_e": null, "moment_μB": 0.0, "atoms_near": "N 0.58 0.03 -1.52; N 0.97 1.09 0.83; N -1.69 0.47 0.35; Ta -0.52 1.07 2.33; Ta 2.48 0.67 -0.60; Ta 0.98 -2.08 -1.39; Ta -1.26 2.35 -0.36; Ta -1.37 -0.50 -2.32; Ta -2.19 -1.45 0.93; N -0.69 -1.38 2.44; Ta 0.23 -3.05 1.25; N -2.33 1.38 -2.21"}, "host_atoms_displaced_over_1_Å_at_the_start": {}, "rise_in_the_cell's_pressure_on_insertion_GPa": 0.74, "estimated_change_at_a_relaxed_volume_eV": {"solution_energy": -0.01, "barrier": 0.01}, "at_the_top": {"neighbours": {"N": {"count": 2, "shortest_Å": 1.67, "mean_Å": 1.87}, "Ta": {"count": 6, "shortest_Å": 2.43, "mean_Å": 2.71}}, "charge_e": null, "moment_μB": 0.0, "atoms_near": "N 0.11 1.65 0.28; N -0.20 0.50 -2.00; Ta 1.74 1.24 -1.17; Ta 0.14 -1.59 -1.90; N -1.57 -0.93 1.95; Ta -1.39 1.53 1.78; Ta -0.61 -2.56 0.78; Ta 2.20 -1.79 0.03; N -2.79 1.08 0.07; Ta 1.57 1.82 1.86; N 3.04 0.08 0.11; Ta -3.04 -0.94 0.43; Ta 0.02 -0.53 3.24; Ta -1.93 2.73 -0.83; Ta -2.13 0.00 -2.77"}, "moving_most_across_the_top": "the guest", "at_the_end": {"neighbours": {"Ta": {"count": 8, "shortest_Å": 2.45, "mean_Å": 2.66}}, "charge_e": null, "moment_μB": 0.0}, "jump_Å": 2.16, "neighbours_left_behind": 6, "other_atoms_that_moved_over_1_Å": [], "band": [[0.0, 0.0], [0.5, 0.13], [1.1, 0.32], [1.6, 0.01], [1.7, -0.05], [1.8, -0.02], [2.2, 0.08]], "band's_warnings": ["neb_end_point"], "other_bands'_tops_eV": ["0.32", "0.69 (unfinished)", "1.05 (unfinished)", "1.41 (unfinished)"], "moved_with_spin": false, "rise_in_the_cell's_pressure_from_start_to_top_GPa": -0.32}}, {"cell": 1, "solution_energy_eV": {"r²SCAN": -0.06, "PBEsol": -0.2, "RPBE": -0.01}, "barrier_eV": {"r²SCAN": 0.67, "PBEsol": 0.59, "RPBE": 0.58}, "top_over_the_element_eV": {"r²SCAN": 0.61, "PBEsol": 0.4, "RPBE": 0.57}, "end_over_start_eV": {"r²SCAN": -0.81, "PBEsol": -0.87, "RPBE": -0.81}, "log10_of_the_hop's_rate_per_s": {"100 °C": {"r²SCAN": 3.8, "PBEsol": 4.9, "RPBE": 5.0, "spread": 1.2}, "400 °C": {"r²SCAN": 8.1, "PBEsol": 8.7, "RPBE": 8.8, "spread": 0.7}}, "in_r²SCAN": {"start's_distance_from_the_void_Å": 0.6, "at_the_start": {"neighbours": {"N": {"count": 1, "shortest_Å": 1.76, "mean_Å": 1.76}, "Ta": {"count": 8, "shortest_Å": 2.48, "mean_Å": 2.67}}, "charge_e": null, "moment_μB": 0.0}, "host_atoms_displaced_over_1_Å_at_the_start": {}, "rise_in_the_cell's_pressure_on_insertion_GPa": 0.36, "estimated_change_at_a_relaxed_volume_eV": {"solution_energy": 0.0, "barrier": 0.0}, "at_the_top": {"neighbours": {"N": {"count": 1, "shortest_Å": 1.81, "mean_Å": 1.81}, "Ta": {"count": 6, "shortest_Å": 2.31, "mean_Å": 2.63}}, "charge_e": null, "moment_μB": 0.0}, "moving_most_across_the_top": "the guest", "at_the_end": {"neighbours": {"N": {"count": 2, "shortest_Å": 1.64, "mean_Å": 1.65}, "Ta": {"count": 7, "shortest_Å": 2.44, "mean_Å": 2.62}}, "charge_e": null, "moment_μB": 0.0}, "jump_Å": 2.52, "neighbours_left_behind": 5, "other_atoms_that_moved_over_1_Å": [], "band": [[0.0, 0.0], [0.2, 0.04], [0.6, 0.35], [1.1, 0.61], [1.7, 0.18], [2.4, -0.59], [2.5, -0.73]], "other_bands'_tops_eV": ["0.61", "1.34 (unfinished)", "1.36 (unfinished)", "1.47 (unfinished)"], "moved_with_spin": false, "rise_in_the_cell's_pressure_from_start_to_top_GPa": 0.09}}, {"cell": 2, "solution_energy_eV": {"r²SCAN": -0.58, "PBEsol": -0.59, "RPBE": -0.53}, "barrier_eV": {"r²SCAN": 1.82, "PBEsol": 1.72, "RPBE": 1.58}, "top_over_the_element_eV": {"r²SCAN": 1.24, "PBEsol": 1.13, "RPBE": 1.05}, "end_over_start_eV": {"r²SCAN": 0.79, "PBEsol": 0.78, "RPBE": 0.75}, "log10_of_the_hop's_rate_per_s": {"100 °C": {"r²SCAN": -11.6, "PBEsol": -10.3, "RPBE": -8.5, "spread": 3.1}, "400 °C": {"r²SCAN": -0.5, "PBEsol": 0.3, "RPBE": 1.3, "spread": 1.8}}, "in_r²SCAN": {"start's_distance_from_the_void_Å": 0.1, "at_the_start": {"neighbours": {"Ta": {"count": 8, "shortest_Å": 2.37, "mean_Å": 2.55}}, "charge_e": null, "moment_μB": 0.0, "atoms_near": "Ta 2.14 0.99 -0.19; Ta -1.98 -0.54 1.26; Ta -1.39 -1.28 -1.59; Ta 1.68 -1.80 -0.27; Ta 0.74 -0.60 2.32; Ta -1.68 1.76 -0.70; Ta -0.02 2.07 1.55; N -1.07 0.67 -2.49; N 2.03 1.14 1.98; Ta 1.08 0.04 -2.88; N -2.07 -2.41 0.25; N 1.23 3.05 0.25; N 1.72 1.84 -2.15; Ta -0.32 -3.37 1.20"}, "host_atoms_displaced_over_1_Å_at_the_start": {}, "rise_in_the_cell's_pressure_on_insertion_GPa": 0.74, "estimated_change_at_a_relaxed_volume_eV": {"solution_energy": -0.01, "barrier": -0.05}, "at_the_top": {"neighbours": {"N": {"count": 2, "shortest_Å": 1.65, "mean_Å": 1.74}, "Ta": {"count": 6, "shortest_Å": 2.32, "mean_Å": 2.63}}, "charge_e": null, "moment_μB": 0.0, "atoms_near": "N -1.16 -0.29 -1.14; N 1.49 0.60 -0.87; Ta -2.12 0.81 0.49; Ta 2.13 -0.25 0.99; Ta 1.03 -1.13 -1.96; N 1.10 1.99 1.36; Ta -0.16 0.95 2.55; Ta -1.48 -2.31 -0.54; Ta -0.88 1.33 -2.65; Ta 1.47 -2.89 0.73; Ta 2.05 2.60 -0.27; Ta -2.03 -1.61 2.30; N 1.92 0.00 3.04"}, "moving_most_across_the_top": "the guest", "at_the_end": {"neighbours": {"N": {"count": 2, "shortest_Å": 1.71, "mean_Å": 1.72}, "Ta": {"count": 7, "shortest_Å": 2.34, "mean_Å": 2.69}}, "charge_e": null, "moment_μB": 0.0}, "jump_Å": 3.04, "neighbours_left_behind": 5, "other_atoms_that_moved_over_1_Å": [], "band": [[0.0, 0.0], [0.2, 0.12], [0.6, 0.42], [1.1, 1.26], [1.6, 1.65], [2.0, 1.47], [2.5, 1.02], [2.8, 0.68], [2.9, 0.63], [3.0, 0.81], [3.0, 0.8]], "band's_warnings": ["neb_end_point"], "other_bands'_tops_eV": ["1.65", "2.22 (unfinished)", "2.93 (unfinished)", "1.80 (unfinished)"], "moved_with_spin": false, "rise_in_the_cell's_pressure_from_start_to_top_GPa": 0.95}}, {"cell": 2, "solution_energy_eV": {"r²SCAN": -0.18, "PBEsol": -0.3, "RPBE": -0.2}, "barrier_eV": {"r²SCAN": 0.99, "PBEsol": 1.07, "RPBE": 0.93}, "top_over_the_element_eV": {"r²SCAN": 0.81, "PBEsol": 0.78, "RPBE": 0.72}, "end_over_start_eV": {"r²SCAN": 0.62, "PBEsol": 0.7, "RPBE": 0.64}, "log10_of_the_hop's_rate_per_s": {"100 °C": {"r²SCAN": -0.4, "PBEsol": -1.6, "RPBE": 0.3, "spread": 1.9}, "400 °C": {"r²SCAN": 5.8, "PBEsol": 5.1, "RPBE": 6.2, "spread": 1.1}}, "in_r²SCAN": {"start's_distance_from_the_void_Å": 0.2, "at_the_start": {"neighbours": {"N": {"count": 3, "shortest_Å": 1.65, "mean_Å": 1.73}, "Ta": {"count": 7, "shortest_Å": 2.5, "mean_Å": 2.69}}, "charge_e": null, "moment_μB": 0.0, "atoms_near": "N -0.34 1.58 0.33; N -0.80 -1.53 -0.04; N 1.54 -0.60 -0.75; Ta -0.94 1.57 -1.71; Ta 0.16 -1.33 -2.16; Ta 1.08 -2.24 0.61; Ta 2.43 0.71 0.58; Ta -1.79 -1.01 1.85; Ta 0.43 1.11 2.61; Ta -2.64 -1.07 -1.02; N -1.54 -0.36 -2.82; Ta 1.31 2.98 -0.46; N -3.23 -0.08 0.75; Ta 2.00 0.81 -2.67; N 1.90 2.46 1.55; N -1.65 0.90 2.96"}, "host_atoms_displaced_over_1_Å_at_the_start": {}, "rise_in_the_cell's_pressure_on_insertion_GPa": 1.06, "estimated_change_at_a_relaxed_volume_eV": {"solution_energy": -0.02, "barrier": -0.03}, "at_the_top": {"neighbours": {"N": {"count": 2, "shortest_Å": 1.56, "mean_Å": 1.61}, "Ta": {"count": 7, "shortest_Å": 2.33, "mean_Å": 2.71}}, "charge_e": null, "moment_μB": 0.0, "atoms_near": "N 1.18 1.01 0.11; N -1.45 -0.62 0.49; Ta 0.65 0.94 -2.03; N 0.66 -2.26 -0.32; Ta -0.26 -1.78 1.65; Ta -1.14 -1.76 -1.30; N -1.58 1.90 -0.08; N -0.14 0.24 2.76; Ta -1.87 1.01 1.88; Ta 0.07 2.83 0.67; Ta -2.73 0.43 -0.93; Ta 1.91 0.45 2.40; N -0.03 -1.02 -3.06; Ta 1.65 -1.99 -2.36; N 3.13 -1.33 -1.10"}, "moving_most_across_the_top": "the guest", "at_the_end": {"neighbours": {"N": {"count": 3, "shortest_Å": 1.62, "mean_Å": 1.67}, "Ta": {"count": 6, "shortest_Å": 2.34, "mean_Å": 2.56}}, "charge_e": null, "moment_μB": 0.0}, "jump_Å": 2.25, "neighbours_left_behind": 6, "other_atoms_that_moved_over_1_Å": [], "band": [[0.0, 0.0], [0.3, 0.26], [0.8, 0.61], [1.2, 0.72], [1.6, 1.01], [2.0, 0.86], [2.2, 0.67]], "other_bands'_tops_eV": ["1.01", "1.04", "1.77", "2.40 (unfinished)"], "moved_with_spin": false, "rise_in_the_cell's_pressure_from_start_to_top_GPa": 0.55}}, {"cell": 3, "doubts": ["Some of these results are doubtful; see the notes after them."], "solution_energy_eV": {"r²SCAN": -0.92, "PBEsol": -1.08, "RPBE": -0.81}, "barrier_eV": {"r²SCAN": 1.1, "PBEsol": 1.2, "RPBE": 0.9}, "top_over_the_element_eV": {"r²SCAN": 0.18, "PBEsol": 0.13, "RPBE": 0.09}, "end_over_start_eV": {"r²SCAN": 0.79, "PBEsol": 0.82, "RPBE": 0.69}, "log10_of_the_hop's_rate_per_s": {"100 °C": {"r²SCAN": -1.9, "PBEsol": -3.3, "RPBE": 0.7, "spread": 4.0}, "400 °C": {"r²SCAN": 4.9, "PBEsol": 4.1, "RPBE": 6.4, "spread": 2.3}}, "host_settled_by_eV": {"r²SCAN": 1.31}, "in_r²SCAN": {"start's_distance_from_the_void_Å": 0.5, "at_the_start": {"neighbours": {"N": {"count": 1, "shortest_Å": 1.7, "mean_Å": 1.7}, "Ta": {"count": 7, "shortest_Å": 2.51, "mean_Å": 2.76}}, "charge_e": null, "moment_μB": 0.0}, "host_atoms_displaced_over_1_Å_at_the_start": {"N": 1}, "rise_in_the_cell's_pressure_on_insertion_GPa": 0.16, "estimated_change_at_a_relaxed_volume_eV": {"solution_energy": 0.0, "barrier": -0.06}, "at_the_top": {"neighbours": {"N": {"count": 2, "shortest_Å": 1.62, "mean_Å": 1.62}, "Ta": {"count": 7, "shortest_Å": 2.42, "mean_Å": 2.69}}, "charge_e": null, "moment_μB": 0.0, "atoms_near": "N 1.08 1.06 -0.58; N -0.41 0.31 1.55; Ta -0.15 -1.84 1.56; Ta 0.79 -0.21 -2.28; Ta 1.27 1.85 1.32; Ta -0.57 2.36 -1.13; Ta -2.78 0.41 -0.02; N -2.02 -1.86 0.77; Ta -1.57 -2.07 -1.30; Ta 1.63 -2.35 -0.79; N -0.05 -3.42 -0.08; Ta -1.82 2.15 1.96; Ta -1.90 0.24 -2.91; N -2.47 2.51 -0.18"}, "moving_most_across_the_top": "Ta, 2.8 Å from the guest", "at_the_end": {"neighbours": {"N": {"count": 2, "shortest_Å": 1.63, "mean_Å": 1.71}, "Ta": {"count": 7, "shortest_Å": 2.45, "mean_Å": 2.68}}, "charge_e": null, "moment_μB": 0.0}, "jump_Å": 2.64, "neighbours_left_behind": 4, "other_atoms_that_moved_over_1_Å": ["Ta 1.5"], "band": [[0.0, 0.0], [0.0, 0.02], [0.1, 0.04], [0.4, 0.31], [1.2, 0.84], [1.8, 0.97], [2.1], [2.4, 0.94], [2.5, 0.84], [2.6, 0.85]], "band's_warnings": ["neb_end_point"], "other_bands'_tops_eV": ["3.15", "3.15", "3.18", "4.42"], "moved_with_spin": false, "rise_in_the_cell's_pressure_from_start_to_top_GPa": 1.12}, "notes_on_the_results": {"doubts": ["The host settled by 1.3 eV around this guest, so its cell is no longer quite the one that other guests met."]}}, {"cell": 3, "solution_energy_eV": {"r²SCAN": 0.35, "PBEsol": 0.25, "RPBE": 0.35}, "barrier_eV": {"r²SCAN": 1.69, "PBEsol": 1.67, "RPBE": 1.58}, "top_over_the_element_eV": {"r²SCAN": 2.04, "PBEsol": 1.92, "RPBE": 1.94}, "end_over_start_eV": {"r²SCAN": 1.05, "PBEsol": 1.17, "RPBE": 1.01}, "log10_of_the_hop's_rate_per_s": {"100 °C": {"r²SCAN": -10.0, "PBEsol": -9.7, "RPBE": -8.5, "spread": 1.5}, "400 °C": {"r²SCAN": 0.5, "PBEsol": 0.6, "RPBE": 1.3, "spread": 0.8}}, "in_r²SCAN": {"start's_distance_from_the_void_Å": 0.2, "at_the_start": {"neighbours": {"N": {"count": 2, "shortest_Å": 1.71, "mean_Å": 1.73}, "Ta": {"count": 7, "shortest_Å": 2.42, "mean_Å": 2.6}}, "charge_e": null, "moment_μB": 0.0}, "host_atoms_displaced_over_1_Å_at_the_start": {"N": 1}, "rise_in_the_cell's_pressure_on_insertion_GPa": 0.5, "estimated_change_at_a_relaxed_volume_eV": {"solution_energy": -0.01, "barrier": -0.01}, "at_the_top": {"neighbours": {"N": {"count": 2, "shortest_Å": 2.0, "mean_Å": 2.02}, "Ta": {"count": 7, "shortest_Å": 2.24, "mean_Å": 2.57}}, "charge_e": null, "moment_μB": 0.0, "atoms_near": "N 1.54 -0.02 -1.27; N -1.39 0.27 1.46; Ta 0.67 2.03 -0.68; Ta -0.38 -1.65 1.58; Ta 2.24 -0.29 0.64; Ta -2.29 0.12 -0.61; Ta 0.42 1.17 2.38; N -1.99 -2.12 0.21; Ta 0.30 -0.11 -2.93; Ta -1.79 2.32 0.94; N 0.28 -2.34 -2.32; N 0.29 2.07 -2.76; N -0.01 -0.76 3.44; N 2.53 0.69 2.37; N 0.62 -3.41 0.82; Ta 2.31 -2.03 -1.85"}, "moving_most_across_the_top": "the guest", "at_the_end": {"neighbours": {"N": {"count": 1, "shortest_Å": 1.6, "mean_Å": 1.6}, "Ta": {"count": 6, "shortest_Å": 2.21, "mean_Å": 2.34}}, "charge_e": null, "moment_μB": 0.0}, "jump_Å": 2.22, "neighbours_left_behind": 5, "other_atoms_that_moved_over_1_Å": [], "band": [[0.0, 0.0], [0.3, 0.27], [0.7, 0.84], [1.0, 1.33], [1.4, 1.68], [1.9, 1.23], [2.2, 1.03]], "other_bands'_tops_eV": ["1.68", "1.79", "1.91 (unfinished)", "1.95 (unfinished)"], "moved_with_spin": false, "rise_in_the_cell's_pressure_from_start_to_top_GPa": 0.41}}], "run_times": ["a search for paths on the learned potential PET-MAD-S 1.6 (109 atoms): 2,497 s on 16 vCPUs (AMD EPYC).", "r²SCAN relaxations and elastic bands in our DFT code, for a guest in a void, 13 runs (109 atoms): 54 to 135 s each on one H100.", "searches for saddles and their ends with a learned potential, and not DFT, 6 runs (109 atoms): 34 to 143 s each on one shared H100.", "searches for lower electronic states, and single points in r²SCAN, PBEsol and RPBE, in our DFT code, 8 runs (108 to 109 atoms): 56 to 195 s each on one H100.", "a search for paths on the learned potential PET-MAD-S 1.6 (109 atoms): 2,404 s on 4 vCPUs (AMD EPYC).", "r²SCAN relaxation of an element's crystal in our DFT code (2 atoms): 7 s on 8 vCPUs (AMD EPYC).", "PBEsol relaxation of an element's crystal in our DFT code (2 atoms): 6 s on 8 vCPUs (AMD EPYC).", "RPBE relaxation of an element's crystal in our DFT code (2 atoms): 6 s on 8 vCPUs (AMD EPYC).", "searches for lower electronic states, and single points in r²SCAN, PBEsol and RPBE, in our DFT code, 2 runs (108 atoms): 59 to 64 s each on one H200."]}